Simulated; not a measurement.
{"material": "amorphous SiO₂/largely crystalline HfO₂ with an oxide layer of La, at 3.6×10¹⁴ cations/cm²", "family": "thinner and thicker dipole layers between amorphous silica and largely crystalline hafnia", "design": {"dopant": "La", "codopant": null, "share": 50, "cations": 4}, "added_cations_1e14_per_cm2": {"La": 3.63}, "method": "Learned potentials made this structure. NEP89 quenched the two films, and PET-MAD relaxed them, and then, with every mass set to 25 u, melted the middle of the stack at 5000 K, held it at 3200 K for 4.5 ps, cooled it to 1400 K in 9 ps and then to 100 K, and relaxed it. r²SCAN at 500 eV (PAW, Γ point, dipole correction) then relaxed it for up to 12 steps, towards 0.12 eV/Å. Atoms tagged 0 stayed where the potentials put them, and those tagged 2 moved as one body. The undoped stacks' and crystalline oxides' values were calculated beforehand in the DFT code, with the same PAW files. A threshold shift is the vacuum step of a blank, which is the same stack with a layer of HfO₂, less this stack's. The blank's layer has as many cations as this one. What HSE06 adds to the blank is taken from a blank with eight. No cell was tested for whether bonds still join the silica to the hafnia.", "check_against_measurements": "At this dose the method failed its check. With La, Al and Y, mean shifts from the blank were 0.165 V off, where predicting no shift gives 0.166, though the three came out in the measured order. From the stack with no layer, which wasn't the check's zero, they were 0.05 V off. The measured values were interpolated or scaled from other doses, and the other elements and quantities are unchecked at this one. Measured with La alone, in other stacks: −55 mV for each 10¹⁴/cm² (Suarez-Segovia et al., IEEE Electron Device Letters), and −0.35 V from a cap of unknown dose (Sato et al., VLSI Symposium 2008).", "limits": "There is no silicon channel, gate metal or fixed charge, and the layer was put at the interface by hand. The potentials have no explicit long-range electrostatics. PET-MAD's energies favour large dipoles more than r²SCAN's do, so it probably exaggerates differences between layers. The slab's free faces can set its gap. The melt's height is fixed by an assumed volume for each oxide, which the added thickness mostly repeats.", "note": "This is one small glass. Its step scatters from glass to glass by 0.6 to 1.2 V, depending on the layer, so only the mean of many is a prediction. A state's shares are as the DFT code divides it among the atoms, and another division would give other shares.", "zero_of_the_shifts": "The blank only adds HfO₂ to HfO₂, which should shift nothing, yet its vacuum step lies 0.21 ± 0.05 V from that of the stack with no layer, for an unknown cause. So the zero of these shifts is unsure by about that much, and those from the blank were mostly more negative than the measured ones.", "threshold_shift_of_all_cells_V": {"mean": -0.358, "standard_error": 0.069, "cells": 128, "mean_from_the_stack_with_no_layer": -0.145}, "r2SCAN": {"vacuum_step_hafnia_less_silica_eV": -1.494, "slab_gap_eV": 4.302, "highest_filled_state_shares": {"O": 0.96, "Si": 0.0, "Hf": 0.04, "La": 0.0}, "lowest_empty_state_shares": {"O": 0.5, "Si": 0.01, "Hf": 0.44, "La": 0.05}, "threshold_shift_V": 0.092, "largest_force_left_eV_per_angstrom": 0.08, "dopants": {"La": {"effective_coordination_number": 5.37, "oxygen_bond_angstrom": 2.428, "share_of_its_oxygens_on_Si": 0.44, "share_of_its_oxygens_on_Hf": 0.67}}, "Si_O_Si_bridges": 41, "oxygens_on_one_Si": 14, "O_O_bonds": 0}, "structure_from_the_learned_potentials": {"cell_angstrom": [10.5, 10.5, 28.0], "elements": "O O O Si O Si Si Si Si O O O Si O O Si O O Si O Si O O Si O Si O Si O Si O O O O O Si O O Si O Si O O O O O O Si O O O O O O O Si O Si Si Si Si O Si O O O O O Si O O O O Hf O Hf Hf O O O O O O O O O Hf Hf O O O Hf O Hf O O O O Hf O Hf O O O Hf O Hf Hf O O O O Hf Hf Hf O Hf Hf O Hf O O O Hf Hf Hf O O O Hf O Hf O O O O O O O O Hf O O O O La La O O O O La La O", "tags": "1010011110010111110000110000100011111101010100100001000111101011010101002212212212222111212111222221221121112122122111121111221212211121211112221111111111", "positions_angstrom": [[3.064, 6.88, 12.916], [8.64, 5.703, 7.534], [2.104, 9.754, 9.119], [5.654, 4.928, 6.725], [6.681, 10.021, 8.834], [6.006, 0.942, 9.124], [0.575, 5.397, 13.95], [2.163, 6.439, 11.643], [1.652, 4.845, 9.274], [6.353, 4.644, 8.171], [8.553, 8.902, 7.416], [0.888, 5.628, 12.336], [1.719, 0.686, 8.515], [8.028, 0.895, 12.322], [9.821, 4.44, 14.372], [7.07, 2.003, 11.757], [4.782, 0.393, 10.044], [7.61, 3.499, 12.182], [2.967, 1.622, 5.946], [2.766, 3.223, 5.635], [8.082, 9.222, 8.914], [2.188, 3.916, 8.004], [7.792, 7.765, 9.613], [1.638, 2.613, 10.992], [8.873, 7.211, 5.387], [7.969, 4.474, 8.381], [9.904, 9.843, 5.375], [2.728, 4.519, 6.589], [0.13, 6.9, 14.408], [0.227, 0.651, 5.916], [0.451, 7.987, 6.757], [4.494, 1.259, 5.453], [4.762, 1.774, 15.39], [9.162, 10.041, 9.766], [8.114, 4.562, 9.962], [2.679, 8.298, 9.419], [1.353, 1.428, 9.898], [7.126, 6.231, 11.685], [8.563, 2.838, 5.993], [3.243, 2.853, 11.189], [8.208, 5.837, 5.964], [6.872, 1.913, 10.121], [2.876, 1.287, 7.54], [6.844, 4.788, 18.914], [8.455, 3.114, 7.607], [5.592, 3.574, 5.859], [1.759, 7.784, 10.725], [9.53, 8.482, 6.203], [0.432, 0.506, 7.532], [6.58, 5.996, 5.916], [1.726, 0.815, 5.254], [2.702, 5.523, 10.361], [4.114, 5.325, 6.85], [0.811, 6.047, 8.543], [7.326, 1.817, 5.578], [7.466, 7.751, 11.193], [5.496, 1.957, 12.408], [4.526, 3.35, 12.06], [4.864, 9.472, 10.9], [1.43, 6.865, 7.291], [7.379, 3.477, 18.104], [1.761, 5.754, 6.14], [7.066, 4.694, 11.208], [0.854, 3.832, 10.234], [8.563, 4.352, 5.308], [4.095, 9.819, 12.248], [5.712, 1.647, 7.692], [4.195, 8.329, 9.966], [5.797, 2.002, 6.121], [8.794, 8.228, 12.029], [2.737, 7.598, 7.921], [9.898, 2.016, 5.612], [8.183, 3.07, 20.932], [9.657, 10.069, 22.317], [0.972, 2.127, 12.351], [9.659, 3.069, 22.317], [1.82, 8.318, 21.214], [3.388, 0.124, 18.084], [0.453, 4.817, 22.685], [2.933, 6.568, 20.929], [5.989, 6.904, 16.635], [5.654, 6.57, 20.736], [8.512, 1.32, 22.746], [3.261, 4.819, 22.744], [8.181, 6.572, 20.933], [10.207, 1.647, 14.759], [0.488, 3.269, 18.641], [4.779, 0.324, 13.888], [0.452, 8.319, 22.688], [1.219, 10.257, 16.292], [5.653, 10.069, 20.736], [1.442, 10.168, 18.29], [0.662, 3.124, 16.661], [8.983, 8.054, 17.976], [0.406, 3.068, 20.729], [5.701, 1.318, 22.692], [2.935, 3.069, 20.929], [8.512, 8.321, 22.746], [4.407, 3.068, 22.319], [8.558, 8.599, 16.034], [7.07, 1.32, 21.221], [3.26, 1.32, 22.742], [1.745, 8.339, 19.053], [6.692, 2.037, 18.458], [7.072, 4.82, 21.219], [7.216, 8.039, 19.008], [1.985, 6.635, 17.998], [6.314, 8.615, 15.618], [0.404, 10.068, 20.73], [2.457, 7.245, 16.172], [0.404, 6.569, 20.73], [8.513, 4.822, 22.745], [4.92, 9.768, 18.793], [7.068, 8.32, 21.222], [1.822, 4.817, 21.214], [1.334, 1.506, 19.054], [9.342, 3.113, 15.815], [9.785, 10.443, 15.828], [10.413, 6.764, 17.722], [4.404, 10.068, 22.32], [7.056, 7.528, 14.152], [9.038, 3.5, 18.115], [7.188, 3.503, 16.438], [5.471, 6.389, 18.476], [1.821, 1.319, 21.213], [9.657, 6.569, 22.317], [2.799, 0.427, 14.104], [5.702, 4.818, 22.69], [6.138, 10.029, 17.273], [4.405, 6.568, 22.32], [5.656, 3.068, 20.735], [6.411, 1.386, 16.414], [6.295, 8.853, 11.41], [4.096, 3.939, 13.474], [3.259, 8.319, 22.742], [4.302, 7.979, 18.775], [0.452, 1.32, 22.685], [1.598, 4.822, 19.02], [4.519, 8.948, 14.858], [6.65, 0.038, 14.797], [8.973, 7.877, 13.978], [2.932, 10.069, 20.93], [8.181, 10.07, 20.933], [5.7, 8.319, 22.695], [1.888, 4.86, 14.719], [4.028, 5.773, 15.043], [1.994, 2.405, 14.632], [10.094, 9.541, 14.016], [8.462, 1.3, 16.439], [9.856, 9.794, 17.965], [3.861, 5.556, 17.702], [2.16, 8.73, 14.395], [10.018, 0.122, 11.695], [5.476, 4.29, 11.113]]}, "structure_after_r2SCAN": {"cell_angstrom": [10.5, 10.5, 28.0], "elements": "O O O Si O Si Si Si Si O O O Si O O Si O O Si O Si O O Si O Si O Si O Si O O O O O Si O O Si O Si O O O O O O Si O O O O O O O Si O Si Si Si Si O Si O O O O O Si O O O O Hf O Hf Hf O O O O O O O O O Hf Hf O O O Hf O Hf O O O O Hf O Hf O O O Hf O Hf Hf O O O O Hf Hf Hf O Hf Hf O Hf O O O Hf Hf Hf O O O Hf O Hf O O O O O O O O Hf O O O O La La O O O O La La O", "tags": "1010011110010111110000110000100011111101010100100001000111101011010101002212212212222111212111222221221121112122122111121111221212211121211112221111111111", "positions_angstrom": [[2.868, 6.949, 12.898], [8.64, 5.703, 7.534], [2.146, 9.773, 9.101], [5.654, 4.928, 6.725], [6.681, 10.021, 8.834], [5.984, 0.932, 9.109], [0.352, 5.514, 13.818], [2.028, 6.48, 11.59], [1.629, 4.842, 9.259], [6.353, 4.644, 8.171], [8.553, 8.902, 7.416], [0.7, 5.725, 12.215], [1.719, 0.686, 8.515], [7.832, 0.92, 12.335], [9.508, 4.678, 14.216], [6.912, 2.045, 11.746], [4.741, 0.383, 9.992], [7.457, 3.535, 12.184], [2.967, 1.622, 5.946], [2.766, 3.223, 5.635], [8.082, 9.222, 8.914], [2.188, 3.916, 8.004], [7.772, 7.769, 9.605], [1.529, 2.65, 10.948], [8.873, 7.211, 5.387], [7.969, 4.474, 8.381], [9.904, 9.843, 5.375], [2.728, 4.519, 6.589], [-0.019, 7.036, 14.29], [0.227, 0.651, 5.916], [0.451, 7.987, 6.757], [4.494, 1.259, 5.453], [4.342, 1.91, 15.264], [9.146, 10.058, 9.764], [8.086, 4.568, 9.969], [2.671, 8.306, 9.396], [1.305, 1.427, 9.889], [7.039, 6.254, 11.658], [8.563, 2.838, 5.993], [3.127, 2.899, 11.142], [8.208, 5.837, 5.964], [6.798, 1.941, 10.109], [2.876, 1.287, 7.54], [6.485, 5.043, 18.742], [8.455, 3.114, 7.607], [5.592, 3.574, 5.859], [1.702, 7.812, 10.656], [9.53, 8.482, 6.203], [0.432, 0.506, 7.532], [6.58, 5.996, 5.916], [1.726, 0.815, 5.254], [2.641, 5.516, 10.385], [4.114, 5.325, 6.85], [0.811, 6.047, 8.543], [7.326, 1.817, 5.578], [7.4, 7.77, 11.171], [5.325, 2.042, 12.344], [4.405, 3.459, 11.97], [4.816, 9.466, 10.844], [1.43, 6.865, 7.291], [7.015, 3.72, 17.934], [1.761, 5.754, 6.14], [6.982, 4.724, 11.164], [0.753, 3.846, 10.158], [8.563, 4.352, 5.308], [3.983, 9.812, 12.15], [5.712, 1.647, 7.692], [4.186, 8.287, 9.935], [5.797, 2.002, 6.121], [8.705, 8.253, 12.029], [2.737, 7.598, 7.921], [9.898, 2.016, 5.612], [7.779, 3.384, 20.749], [9.253, 10.382, 22.133], [0.804, 2.25, 12.299], [9.255, 3.383, 22.133], [1.416, 8.632, 21.03], [3.101, 0.424, 17.931], [0.049, 5.131, 22.501], [2.529, 6.882, 20.746], [5.644, 7.092, 16.461], [5.25, 6.884, 20.552], [8.108, 1.634, 22.562], [2.856, 5.133, 22.56], [7.777, 6.886, 20.749], [9.887, 1.866, 14.591], [0.112, 3.575, 18.464], [4.468, 0.45, 13.737], [0.048, 8.633, 22.504], [0.948, 10.658, 16.131], [5.249, 10.383, 20.552], [1.142, 10.506, 18.118], [0.287, 3.34, 16.506], [8.693, 8.368, 17.893], [0.002, 3.382, 20.545], [5.297, 1.632, 22.508], [2.531, 3.383, 20.745], [8.108, 8.635, 22.562], [4.003, 3.382, 22.136], [8.254, 8.833, 15.958], [6.666, 1.634, 21.037], [2.855, 1.634, 22.559], [1.382, 8.678, 18.886], [6.369, 2.271, 18.329], [6.668, 5.134, 21.035], [6.818, 8.35, 18.831], [1.735, 6.939, 17.885], [6.036, 8.814, 15.48], [-0.0, 10.382, 20.546], [2.174, 7.433, 16.051], [0.0, 6.883, 20.547], [8.109, 5.135, 22.561], [4.579, 9.973, 18.612], [6.664, 8.634, 21.039], [1.418, 5.131, 21.03], [1.002, 1.829, 18.888], [8.995, 3.334, 15.62], [9.481, 10.7, 15.688], [10.12, 7.112, 17.572], [4.0, 10.382, 22.136], [6.828, 7.716, 14.059], [8.667, 3.785, 17.926], [6.784, 3.727, 16.278], [5.129, 6.634, 18.302], [1.417, 1.633, 21.029], [9.253, 6.883, 22.133], [2.477, 0.531, 13.806], [5.297, 5.132, 22.506], [5.802, 10.261, 17.121], [4.0, 6.881, 22.136], [5.252, 3.382, 20.551], [6.045, 1.603, 16.258], [6.244, 8.885, 11.373], [4.002, 4.116, 13.359], [2.855, 8.633, 22.558], [3.874, 8.2, 18.521], [0.048, 1.634, 22.501], [1.219, 5.128, 18.842], [4.225, 9.126, 14.766], [6.321, 0.255, 14.668], [8.768, 7.98, 13.977], [2.528, 10.383, 20.746], [7.777, 10.384, 20.749], [5.296, 8.633, 22.511], [1.634, 4.906, 14.585], [3.792, 5.884, 14.935], [1.762, 2.463, 14.652], [9.871, 9.662, 13.977], [8.099, 1.532, 16.245], [9.566, 10.11, 17.792], [3.549, 5.735, 17.587], [1.888, 8.853, 14.259], [9.871, 0.269, 11.706], [5.39, 4.336, 11.0]]}, "run_times": ["melt and quench of 2 cells with the learned potential PET-MAD, 64 runs (154 atoms): 1,943 to 4,357 s each on 4 vCPUs (AMD EPYC, Intel Xeon).", "r²SCAN relaxation, 128 runs (154 atoms): 103 to 865 s each on 16 vCPUs (AMD EPYC, Intel Xeon).", "HSE06 single point, 4 runs (154 atoms): 361 to 417 s each on 16 vCPUs (AMD EPYC)."]}